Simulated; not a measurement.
{"formula": "La6As5Te", "space_group": "C2/m", "property": "surface energy and work function", "of": {"face": "(1 3 1)", "termination": "La6As5Te, with La at 3.00 Å beneath it as cut"}, "method": {"name": "r²SCAN+rVV10 on a slab", "program": "dft", "known_error": "In our r²SCAN tests, work functions were 0.2 eV too low on average and up to 0.7 (37 faces of 16 crystals), and five elements' mean surface energies within 21% of measurement; compounds' are untested."}, "notes": ["The surface stress is rough: in our test on one face of a metal, it went from 0.8 to 1.9 N/m with the mesh and the thickness.", "The cut breaks 8.6 La–As (3.03 to 3.12 Å) and 1.7 La–Te (3.22 Å) bonds per nm², for the two new faces together.", "The slab is bare and stoichiometric. A learned potential (PET-OMat) chose its cut and starting positions, from which r²SCAN+rVV10 relaxed it. A reconstruction may have been missed, and no other thickness was tried.", "The values leave out spin–orbit coupling."], "structure": {"cell": {"a": 7.621, "b": 13.199, "c": 7.614, "beta": 109.51}, "sites": [["La", "4i", 0.2395, 0, 0.7574], ["La", "8j", 0.2409, 0.1733, 0.2432], ["As", "2a", 0, 0, 0], ["As", "4g", 0, 0.3368, 0], ["As", "4h", 0, 0.1672, 0.5], ["Te", "2d", 0, 0.5, 0.5]], "relaxed_in": "r²SCAN+rVV10", "starting_structure": "a calculated one from the Alexandria database", "slab": {"atoms": 48, "thickness_A": 12.4, "surface_cell": {"a": 9.83, "b": 12.44, "gamma": 71.6}}}, "values": {"surface_energy_J_per_m2": 0.75, "work_function_eV": 3.19, "tensile_surface_stress_averaged_over_directions_N_per_m": 1.1, "outer_atoms_move_out_from_slab_middle_A": {"La": {"least": -0.16, "greatest": -0.03}, "As": -0.03, "Te": 0.27}}, "ground_state": {"method": "r²SCAN+rVV10", "program": "dft", "energy_above_hull_meV_per_atom": 0, "magnetic_order": "none"}, "run_times": {"this_property": ["The learned potential PET-OMat, first guess at the structure, which DFT may not use (12 atoms): 8 s on 4 vCPUs (AMD EPYC).", "The learned potential PET-OMat, screening and relaxations of candidate slabs, 3 runs (at most 112 atoms): from 42 s (1 face) to 2.9 min (17 faces) on 16 vCPUs, summing to 4.3 min.", "r²SCAN+rVV10 relaxation in a fixed cell, 3 runs (cell with vacuum, 4 steps): from 74 s (24 atoms, 25 k-points) to 2.3 min (48 atoms, 15 k-points) on 16 vCPUs (Intel Xeon), summing to 5.5 min.", "r²SCAN+rVV10 single point, 6 runs: from 1.9 min (12 atoms, 735 k-points) to 2.4 min (12 atoms, 640 k-points) on 16 vCPUs (Intel Xeon), summing to 13 min.", "Together these used 6.2 vCPU-hours.", "These runs were for 3 cuts of its faces together."]}}